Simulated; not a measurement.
{"formula": "CsMn4Cl9", "space_group": "I4_1/a", "property": "band gap and magnetic moments under pressure", "method": {"name": "r²SCAN+U+rVV10 (U = 1.7 eV on Mn), from cells of slightly less and more volume with the shape and atoms relaxed, at 0 K", "program": "dft", "known_error": "In our tests of r²SCAN on nine mostly stiff crystals without moments, the gap's dE/d ln V was on average 1.0 eV from the measured one and its dE/dP 7 meV per GPa, though a soft crystal's error per GPa can be many times that, and those tests say nothing of a magnet's slopes."}, "notes": ["The remaining notes are on the crystal's structure and ground state.", "In our tests on five chlorides and bromides, the gap in r²SCAN with a U was up to 1.5 eV too narrow.", "r²SCAN+U+rVV10 can choose the wrong magnetic order, or give one to a crystal that really has none."], "values": {"gap_slope_with_pressure_meV_per_GPa": -81.7, "gap_slope_with_log_volume_eV": 1.89, "least_direct_gap_slope_with_log_volume_eV": 1.7, "log_moment_slope_with_log_volume": 0.04, "hydrostatic_bulk_modulus_GPa": 23.2}, "structure": {"origin_choice": 2, "cell": {"a": 11.589, "c": 10.295}, "sites": [["Cs", "4a", 0, 0.25, 0.125], ["Mn", "16f", 0.1039, 0.0431, 0.6319], ["Cl", "4b", 0, 0.25, 0.625], ["Cl", "16f", 0.0971, 0.0428, 0.3808], ["Cl", "16f", 0.1022, 0.051, 0.8706]], "relaxed_in": "r²SCAN+U+rVV10 (U = 1.7 eV on Mn)", "starting_structure": "a calculated one from the Materials Project"}, "ground_state": {"method": "r²SCAN+U+rVV10", "program": "dft", "energy_above_hull_meV_per_atom": 0, "band_gap_eV": 4.43, "magnetic_order": "antiferromagnetic"}, "notes_on_the_results": {"notes": ["With 2% less and more volume (steps of 0.02 in ln V), and the shape and atoms relaxed, in the same magnetic order, the pressure changes by +0.50 and −0.43 GPa, which is a bulk modulus of 23.2 GPa. Each 1% of volume changes a by 0.33% and c by 0.34%.", "The r²SCAN+U+rVV10 gap changes by −41 meV when squeezed and by +35 meV when stretched, so dE/d ln V is 1.89 eV and dE/dP is −81.7 meV per GPa.", "The least direct gap changes by −35 meV when squeezed and by +33 meV when stretched, so its dE/d ln V is 1.70 eV and its dE/dP is −73.2 meV per GPa.", "The integral of the spin density's size, which is 1.39 μB per atom, changes by −0.09% when squeezed and by +0.08% when stretched, so d ln m/d ln V is 0.04."]}, "run_times": {"this_property": ["r²SCAN+U+rVV10 relaxation in a fixed cell, 7 runs (56 atoms, 36 k-points, spin-polarised): from 64 s (3 steps) to 2.0 min (5 steps) on 16 vCPUs (AMD EPYC), summing to 11 min.", "r²SCAN+U+rVV10 single point with band energies, 3 runs (56 atoms, 36 k-points, bands at 82 k-points, spin-polarised): 3.9 to 4.9 min each on 16 vCPUs (AMD EPYC), summing to 13 min.", "Together these used 6.5 vCPU-hours."]}}